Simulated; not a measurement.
{"formula": "C8H5CoKO5", "space_group": "C2/c", "property": "electric field gradients and quadrupole couplings", "method": {"name": "r²SCAN+rVV10", "program": "dft", "known_error": "In our tests on 74 crystals, none a known magnet or with a U, 83 quadrupole couplings lay typically 10% from the measured ones, but small ones can be far off, and in four salts with nearly degenerate d orbitals Fe's Mössbauer splittings were mostly 1.6 to 3 times too large."}, "notes": ["The gradients are for atoms at rest. Vzz is the tensor's principal value of largest size. A coupling is the size of eQVzz/h, for the isotope's tabulated quadrupole moment Q (Stone, IAEA, INDC(NDS)-0833, 2021). A site's number counts its element's sites in the structure's order.", "The gradients are those of the magnetic state, whose order, uneven filling of the orbitals or slight distortion can give a site a gradient or an asymmetry that the structure's symmetry forbids. Where it makes a site's atoms differ, the largest is given. An NQR line leaves out the hyperfine field of that order, which would split it.", "Our tests had no ²H. Where water or a CH₃, NH₃ or NH₄ group turns, a measured coupling is an average, and can be far smaller.", "The remaining notes are on the crystal's structure and ground state.", "Without a U, the gap in r²SCAN+rVV10 of a compound with moments on an open d shell can be several times too narrow.", "r²SCAN+rVV10 can choose the wrong magnetic order, or give one to a crystal that really has none."], "caution": "Some of these results are doubtful; see the notes after them.", "structure": {"cell": {"a": 20.344, "b": 6.419, "c": 13.196, "beta": 95.32}, "sites": [["K", "8f", 0.0633, 0.5064, 0.387], ["Co", "4a", 0, 0, 0], ["Co", "4e", 0, 0.0763, 0.25], ["H", "8f", 0.0877, 0.015, 0.3817], ["H", "8f", 0.1813, 0.0761, 0.9124], ["H", "8f", 0.1879, 0.2911, 0.3548], ["H", "8f", 0.2034, 0.0604, 0.6795], ["H", "8f", 0.219, 0.2024, 0.0762], ["C", "8f", 0.0848, 0.2456, 0.6535], ["C", "8f", 0.0962, 0.3062, 0.1201], ["C", "8f", 0.1509, 0.3443, 0.6461], ["C", "8f", 0.1554, 0.4455, 0.1194], ["C", "8f", 0.2075, 0.2214, 0.6564], ["C", "8f", 0.2159, 0.3647, 0.0976], ["C", "8f", 0.228, 0.0105, 0.8948], ["C", "8f", 0.232, 0.1954, 0.3638], ["O", "8f", 0.0419, 0.2742, 0.579], ["O", "8f", 0.0481, 0.0947, 0.3869], ["O", "8f", 0.0634, 0.3196, 0.1969], ["O", "8f", 0.0771, 0.1363, 0.7305], ["O", "8f", 0.0843, 0.1871, 0.0448]], "relaxed_in": "r²SCAN+rVV10", "starting_structure": "a measured one from the Crystallography Open Database"}, "values": {"sites": {"K": {"Vzz_1e21_V_per_m2": -2.97, "asymmetry": 0.6, "isotope": "39K", "quadrupole_coupling_size_MHz": 4.33, "highest_NQR_line_MHz": 2.29}, "Co1": {"Vzz_1e21_V_per_m2": 15.2, "asymmetry": 0.83, "Vzz_axis": "at 88° to its shortest bond (to O)", "isotope": "59Co", "quadrupole_coupling_size_MHz": 154, "highest_NQR_line_MHz": 30.6}, "Co2": {"Vzz_1e21_V_per_m2": 9.71, "asymmetry": 0.94, "Vzz_axis": "along b", "isotope": "59Co", "quadrupole_coupling_size_MHz": 98.6, "highest_NQR_line_MHz": 19.1}, "H1": {"Vzz_1e21_V_per_m2": 4.52, "asymmetry": 0.02, "isotope": "2H", "quadrupole_coupling_size_MHz": 0.313, "highest_NQR_line_MHz": 0.236}, "H2": {"Vzz_1e21_V_per_m2": 2.89, "asymmetry": 0.08, "isotope": "2H", "quadrupole_coupling_size_MHz": 0.2, "highest_NQR_line_MHz": 0.154}, "H3": {"Vzz_1e21_V_per_m2": 2.97, "asymmetry": 0.06, "isotope": "2H", "quadrupole_coupling_size_MHz": 0.205, "highest_NQR_line_MHz": 0.157}, "H4": {"Vzz_1e21_V_per_m2": 2.87, "asymmetry": 0.06, "isotope": "2H", "quadrupole_coupling_size_MHz": 0.199, "highest_NQR_line_MHz": 0.152}, "H5": {"Vzz_1e21_V_per_m2": 2.87, "asymmetry": 0.05, "isotope": "2H", "quadrupole_coupling_size_MHz": 0.198, "highest_NQR_line_MHz": 0.151}, "C1": {"Vzz_1e21_V_per_m2": 3.69, "asymmetry": 0.31}, "C2": {"Vzz_1e21_V_per_m2": 3.56, "asymmetry": 0.31}, "C3": {"Vzz_1e21_V_per_m2": 2.58, "asymmetry": 0.29}, "C4": {"Vzz_1e21_V_per_m2": 2.55, "asymmetry": 0.3}, "C5": {"Vzz_1e21_V_per_m2": 3.03, "asymmetry": 0.09}, "C6": {"Vzz_1e21_V_per_m2": 2.93, "asymmetry": 0.1}, "C7": {"Vzz_1e21_V_per_m2": 2.95, "asymmetry": 0.15}, "C8": {"Vzz_1e21_V_per_m2": 2.83, "asymmetry": 0.23}, "O1": {"Vzz_1e21_V_per_m2": -12.7, "asymmetry": 0.62, "isotope": "17O", "quadrupole_coupling_size_MHz": 7.86, "highest_NQR_line_MHz": 2.21}, "O2": {"Vzz_1e21_V_per_m2": 11.8, "asymmetry": 0.31, "isotope": "17O", "quadrupole_coupling_size_MHz": 7.29, "highest_NQR_line_MHz": 2.15}, "O3": {"Vzz_1e21_V_per_m2": -12.1, "asymmetry": 0.71, "isotope": "17O", "quadrupole_coupling_size_MHz": 7.47, "highest_NQR_line_MHz": 2.08}, "O4": {"Vzz_1e21_V_per_m2": -11.8, "asymmetry": 0.58, "isotope": "17O", "quadrupole_coupling_size_MHz": 7.32, "highest_NQR_line_MHz": 2.07}, "O5": {"Vzz_1e21_V_per_m2": -12.3, "asymmetry": 0.6, "isotope": "17O", "quadrupole_coupling_size_MHz": 7.61, "highest_NQR_line_MHz": 2.15}}}, "ground_state": {"method": "r²SCAN+rVV10", "program": "dft", "energy_above_hull_meV_per_atom": 154, "magnetic_order": "ferrimagnetic"}, "notes_on_the_results": {"notes": ["By Löwdin's projections, Co1's d orbitals hold 7.28 electrons, and dxy + dx²−y² − (dxz + dyz)/2 − dz² is +0.34, with z along the axis of Vzz; Co2's d orbitals hold 7.27 electrons, and dxy + dx²−y² − (dxz + dyz)/2 − dz² is +0.19, with z along the axis of Vzz. These counts move charge from anions to cations, so they compare only between sites with like neighbours, and to about 0.03 electron. A positive imbalance makes Vzz more positive, but uneven p orbitals, which aren't counted, often outweigh it.", "Where the asymmetry is near 1, Vzz's sign and axis say little.", "The remaining notes are on the crystal's structure and ground state.", "Its opposed Co moments are equal, as in an antiferromagnet, and it counts as ferrimagnetic only because no symmetry relates their sites."]}, "run_times": {"this_property": ["r²SCAN+rVV10 single point with electric field gradients (80 atoms, 48 k-points, spin-polarised): 4.2 min on 16 vCPUs (AMD EPYC).", "r²SCAN+rVV10 single point (80 atoms, 48 k-points, spin-polarised): 4.3 min on 16 vCPUs (AMD EPYC).", "Together these used 2.3 vCPU-hours."]}}